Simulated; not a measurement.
{"formula": "Cs2AgLuCl6", "space_group": "Fm-3m", "property": "Bader charges", "method": {"name": "r²SCAN+rVV10, with Bader's analysis of the density", "program": "our DFT code", "known_error": "In our tests on over 100 crystals, our DFT code's and VASP's mean charges of an element differed by 0.01 e in the median, and by about 0.3 e at most, in perchlorates, where our DFT code's match a calculation with all the electrons."}, "notes": ["A Bader charge is not an oxidation state: in a salt it's usually smaller, and in an alloy it also counts how the atoms share the space.", "Our own script averages the atoms' charges, and gives any maximum of the density on a bond between two like atoms of a non-metal or metalloid to those atoms.", "The remaining notes are on the crystal's structure and ground state.", "r²SCAN+rVV10 puts Cu's and Ag's filled d levels too high, so such a compound's gap is typically 1 to 2 eV too narrow, and can close."], "values": {"mean_charges_e": {"Cs": 0.88, "Ag": 0.65, "Lu": 2.11, "Cl": -0.76}, "mean_basin_volumes_Å3": {"Cs": 37.6, "Ag": 18.5, "Lu": 13.0, "Cl": 30.9}}, "structure": {"cell": {"a": 10.534}, "sites": [["Cs", "8c", 0.25, 0.25, 0.25], ["Ag", "4a", 0, 0, 0], ["Lu", "4b", 0.5, 0.5, 0.5], ["Cl", "24e", 0.2563, 0, 0]], "relaxed_in": "r²SCAN+rVV10", "starting_structure": "a calculated one from the Materials Project"}, "ground_state": {"method": "r²SCAN+rVV10", "program": "our DFT code", "energy_above_hull_meV_per_atom": 0, "magnetic_order": "none"}, "run_times": {"this_property": ["Our DFT code, r²SCAN+rVV10 single point with Bader charges (10 atoms, 5×5×5 k-mesh): 27 s on 4 vCPUs (Intel Xeon)."]}}